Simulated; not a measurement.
{"formula": "Mg3ZnAl12", "space_group": "P4/mmm", "property": "orbital make-up of the electronic states", "method": {"name": "r²SCAN, with Löwdin's projections of the states", "program": "our DFT code", "known_error": "In our tests on 61 crystals, our DFT code and VASP agreed within 0.05 eV on a centre and 1 point on a share nine times in ten, but another choice of orbitals often changes a share by 10 to 60% of itself, and typically moves a centre by 0.1 eV, or by 0.3 for an early metal's d and 0.7 for a metal's p."}, "notes": ["Our DFT code projects the states on free atoms' orbitals, made orthogonal by Löwdin's method, and our own script averages over energy, so counts and shares are approximate.", "A shell's centre is the mean energy of the middle 80% of its filled states, over all its element's atoms, and its marks are the means around their 10% and 90% points. Its count includes its share of the bonds, so a formally empty shell has one too.", "In our tests against measurement (in arXiv:1505.05245 and arXiv:2007.11150), r²SCAN put the d states of Zn and Cd 1.6 to 3.2 eV too high.", "Energies are from the Fermi level, and states are counted down to −17 eV. A shell may have gaps between its marks, so its centre is a mean and needn't be a level. Weight in a distant band can pull a mark far out, and the centre too.", "Densities of states are of both spins, and are converged to about 5%, except beside narrow peaks and in dips. Those at the Fermi level are averaged over about 0.1 eV, so beside a steep edge they take in its tail.", "The rest of the states lies in shells that aren't named, such as most elements' outer s, or in no orbital, as between the atoms. Most metals' empty p shells aren't projected on, so their neighbours' counts and shares take in part of that weight."], "values": {"filled_shells": {"Zn 3d": {"electrons_per_atom": 9.9, "centre_eV": -7.9, "lower_mark_eV": -8.1, "upper_mark_eV": -7.5}, "Al 3p": {"electrons_per_atom": 2.3, "centre_eV": -4.0, "lower_mark_eV": -8.2, "upper_mark_eV": -0.8}}, "states_at_the_fermi_level_per_eV_per_atom": 0.36, "mean_states_per_eV_per_atom_in_ranges_from_the_fermi_level": {"−1.5 to 0 eV": 0.35, "−0.3 to 0 eV": 0.37, "0 to 0.3 eV": 0.35, "0 to 1.5 eV": 0.38}, "shares_at_the_fermi_level_percent": {"Al 3p": 61, "the rest": 38}, "states_at_the_fermi_level_per_eV_per_atom_of_its_element": {"Zn 3d": 0.019, "Al 3p": 0.3}}, "structure": {"cell": {"a": 4.07, "c": 16.312}, "sites": [["Mg", "1a", 0, 0, 0], ["Mg", "2g", 0, 0, 0.2529], ["Zn", "1b", 0, 0, 0.5], ["Al", "1c", 0.5, 0.5, 0], ["Al", "1d", 0.5, 0.5, 0.5], ["Al", "2h", 0.5, 0.5, 0.2538], ["Al", "4i", 0, 0.5, 0.1266], ["Al", "4i", 0, 0.5, 0.3803]], "relaxed_in": "r²SCAN", "starting_structure": "a calculated one from the Alexandria database"}, "ground_state": {"method": "r²SCAN", "program": "our DFT code", "energy_above_hull_meV_per_atom": 44, "magnetic_order": "none"}, "notes_on_the_results": {"notes": ["Within 1.5 eV of the Fermi level the density of states, per eV and atom and averaged over about 0.1 eV, is highest (0.43) at +1.05 eV. Within 1.5 eV of the Fermi level it is lowest (0.33) at the lower end of that range."]}, "run_times": {"this_property": ["Our DFT code, r²SCAN single point with density of states (16 atoms, 243 k-points, 1,024-point k-mesh for the density of states): 13 s on 16 vCPUs (AMD EPYC)."]}}